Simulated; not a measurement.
{"material": "amorphous P₀.₆Mg₀.₄O₁.₉ on 4H-SiC", "family": "amorphous insulators on GaN and silicon carbide", "design": {"channel": "4H-SiC", "host": "P", "guest": "Mg", "share": 0.4, "nitrogen": 0}, "what": "one periodic stack of amorphous P₀.₆Mg₀.₄O₁.₉ and 4H-SiC(0001), with two interfaces", "formula": "Mg15C120H24O82P22Si120", "method": "Quenched from the melt with the learned potential PET-MAD, and partly relaxed in r²SCAN with the channel's inner planes held. The barriers use this stack's line-up, HSE06 edges for the channel, and dielectric-dependent PBE0 edges for the vibrating glass. The channel is two mirrored halves, whose backs are capped with hydrogen and face each other across a gap.", "check_against_measurements": {"summary": "Barriers for holes were compared with 18 photoemission values from three groups, mostly of simple oxides on GaN. A change of insulator within one group's values was 0.63 eV off, against 1.03 eV for predicting no change, but among the metal oxides alone it was hardly better than predicting no change. Barriers for electrons failed the same check (1.6 eV off, no better than no change), and oxynitrides, the interface's own dipole and the other properties are unchecked.", "properties": {"barrier for holes": {"bar": "missed, with an error in a change of 0.63 eV, where 0.5 was allowed and predicting no change gives 1.03", "least_change_taken_as_resolved": "0.65 eV"}}, "failed": {"barrier for electrons": "an error in a change of 1.63 eV, against a bar of 0.50 and 1.60 for predicting no change"}}, "known_limit": "Against 12 measured cases on GaN and SiC, ten of this method's conduction edges were within about 0.8 eV, as often high as low. MgO's was about 3 eV too low, and that of an oxide of Al and Ti 1.5 eV too high. So a change in the barrier for electrons between insulators was no better than predicting none.", "caveats": ["By our own rule, a cell is partly crystallised if its cations' strongest Bragg peak is over half a perfect crystal's. Glassy ones have 0.15 to 0.4 of it, and some lie between.", "The hybrid's gaps of these glasses can miss those of real films by about 2 eV either way. Silica's is 9.9 eV against a measured 8.9 (Afanas'ev and Stesmans, 2000), and MgO's barriers on GaN are 2.3 eV for holes and 0.1 for electrons, against a measured 1.2 and 2.8 (Supardan and colleagues, 2019)."], "quench_ps": 13.8, "partly_crystallised": false, "strongest_bragg_peak_of_the_cations": 0.268, "barriers_ev": {"electrons": 4.547, "holes": 1.492}, "r2scan_gap_at_one_k_point_ev": 1.639, "largest_force_left_ev_angstrom": 0.312, "structure_from_learned_potential": {"lattice_angstrom": [[9.228, 5.328, 0.0], [-9.228, 5.328, 0.0], [0.0, 0.0, 47.933]], "sites_fractional": [["Si", 0.0027, 0.4955, 0.5729], ["Si", 0.1693, 0.8355, 0.5726], ["Si", 0.9987, 0.005, 0.57], ["Si", 0.1732, 0.3395, 0.5733], ["Si", 0.3398, 0.6714, 0.5721], ["Si", 0.3337, 0.1681, 0.5701], ["Si", 0.5037, 0.5028, 0.5709], ["Si", 0.6616, 0.8372, 0.5696], ["Si", 0.5006, 0.0076, 0.5691], ["Si", 0.6618, 0.3334, 0.5699], ["Si", 0.8366, 0.6808, 0.5726], ["Si", 0.8364, 0.1749, 0.5714], ["C", 0.1677, 0.6664, 0.5607], ["C", 0.3311, 0.0005, 0.5576], ["C", 0.1678, 0.1699, 0.5591], ["C", 0.3383, 0.5055, 0.5588], ["C", 0.4977, 0.8388, 0.5575], ["C", 0.4985, 0.3355, 0.5571], ["C", 0.6687, 0.6718, 0.5583], ["C", 0.8309, 0.0042, 0.5585], ["C", 0.6698, 0.1716, 0.5574], ["C", 0.8348, 0.5055, 0.562], ["C", 0.0043, 0.8384, 0.5588], ["C", 0.0037, 0.3349, 0.5581], ["Si", 0.1668, 0.6662, 0.5198], ["Si", 0.3322, 0.9995, 0.5185], ["Si", 0.1669, 0.1675, 0.5192], ["Si", 0.334, 0.5009, 0.5193], ["Si", 0.4992, 0.8339, 0.5184], ["Si", 0.4993, 0.3336, 0.5183], ["Si", 0.6671, 0.6674, 0.5189], ["Si", 0.8328, 0.0011, 0.5189], ["Si", 0.6675, 0.1674, 0.5184], ["Si", 0.8339, 0.5013, 0.52], ["Si", 0.0011, 0.8341, 0.5191], ["Si", 0.0009, 0.3336, 0.5191], ["C", 0.1667, 0.5, 0.5062], ["C", 0.3333, 0.8333, 0.5062], ["C", 0.1667, 1.0, 0.5062], ["C", 0.3333, 0.3333, 0.5062], ["C", 0.5, 0.6667, 0.5062], ["C", 0.5, 0.1667, 0.5062], ["C", 0.6667, 0.5, 0.5062], ["C", 0.8333, 0.8333, 0.5062], ["C", 0.6667, 1.0, 0.5062], ["C", 0.8333, 0.3333, 0.5062], ["C", 0.0, 0.6667, 0.5062], ["C", 0.0, 0.1667, 0.5062], ["Si", 0.1667, 0.5, 0.4667], ["Si", 0.3333, 0.8333, 0.4667], ["Si", 0.1667, 1.0, 0.4667], ["Si", 0.3333, 0.3333, 0.4667], ["Si", 0.5, 0.6667, 0.4667], ["Si", 0.5, 0.1667, 0.4667], ["Si", 0.6667, 0.5, 0.4667], ["Si", 0.8333, 0.8333, 0.4667], ["Si", 0.6667, 1.0, 0.4667], ["Si", 0.8333, 0.3333, 0.4667], ["Si", 0.0, 0.6667, 0.4667], ["Si", 0.0, 0.1667, 0.4667], ["C", 0.1667, 0.6667, 0.4535], ["C", 0.3333, 0.0, 0.4535], ["C", 0.1667, 0.1667, 0.4535], ["C", 0.3333, 0.5, 0.4535], ["C", 0.5, 0.8333, 0.4535], ["C", 0.5, 0.3333, 0.4535], ["C", 0.6667, 0.6667, 0.4535], ["C", 0.8333, 0.0, 0.4535], ["C", 0.6667, 0.1667, 0.4535], ["C", 0.8333, 0.5, 0.4535], ["C", 0.0, 0.8333, 0.4535], ["C", 0.0, 0.3333, 0.4535], ["Si", 0.1667, 0.6667, 0.4141], ["Si", 0.3333, 0.0, 0.4141], ["Si", 0.1667, 0.1667, 0.4141], ["Si", 0.3333, 0.5, 0.4141], ["Si", 0.5, 0.8333, 0.4141], ["Si", 0.5, 0.3333, 0.4141], ["Si", 0.6667, 0.6667, 0.4141], ["Si", 0.8333, 0.0, 0.4141], ["Si", 0.6667, 0.1667, 0.4141], ["Si", 0.8333, 0.5, 0.4141], ["Si", 0.0, 0.8333, 0.4141], ["Si", 0.0, 0.3333, 0.4141], ["C", 1.0, 0.5, 0.4011], ["C", 0.1667, 0.8333, 0.4011], ["C", 0.0, 0.0, 0.4011], ["C", 0.1667, 0.3333, 0.4011], ["C", 0.3333, 0.6667, 0.4011], ["C", 0.3333, 0.1667, 0.4011], ["C", 0.5, 0.5, 0.4011], ["C", 0.6667, 0.8333, 0.4011], ["C", 0.5, 1.0, 0.4011], ["C", 0.6667, 0.3333, 0.4011], ["C", 0.8333, 0.6667, 0.4011], ["C", 0.8333, 0.1667, 0.4011], ["Si", 1.0, 0.5, 0.3616], ["Si", 0.1667, 0.8333, 0.3616], ["Si", 0.0, 0.0, 0.3616], ["Si", 0.1667, 0.3333, 0.3616], ["Si", 0.3333, 0.6667, 0.3616], ["Si", 0.3333, 0.1667, 0.3616], ["Si", 0.5, 0.5, 0.3616], ["Si", 0.6667, 0.8333, 0.3616], ["Si", 0.5, 1.0, 0.3616], ["Si", 0.6667, 0.3333, 0.3616], ["Si", 0.8333, 0.6667, 0.3616], ["Si", 0.8333, 0.1667, 0.3616], ["C", 0.1667, 0.6667, 0.3484], ["C", 0.3333, 0.0, 0.3484], ["C", 0.1667, 0.1667, 0.3484], ["C", 0.3333, 0.5, 0.3484], ["C", 0.5, 0.8333, 0.3484], ["C", 0.5, 0.3333, 0.3484], ["C", 0.6667, 0.6667, 0.3484], ["C", 0.8333, 0.0, 0.3484], ["C", 0.6667, 0.1667, 0.3484], ["C", 0.8333, 0.5, 0.3484], ["C", 0.0, 0.8333, 0.3484], ["C", 0.0, 0.3333, 0.3484], ["H", 0.1667, 0.6667, 0.3261], ["H", 0.3333, 0.0, 0.3261], ["H", 0.1667, 0.1667, 0.3261], ["H", 0.3333, 0.5, 0.3261], ["H", 0.5, 0.8333, 0.3261], ["H", 0.5, 0.3333, 0.3261], ["H", 0.6667, 0.6667, 0.3261], ["H", 0.8333, 0.0, 0.3261], ["H", 0.6667, 0.1667, 0.3261], ["H", 0.8333, 0.5, 0.3261], ["H", 0.0, 0.8333, 0.3261], ["H", 0.0, 0.3333, 0.3261], ["Si", 0.0045, 0.5036, 0.0001], ["Si", 0.1681, 0.8305, 0.0005], ["Si", 0.9951, 0.9957, 0.001], ["Si", 0.1656, 0.3343, 0.0012], ["Si", 0.3305, 0.6675, 0.0011], ["Si", 0.3316, 0.1702, 0.9996], ["Si", 0.4961, 0.4978, 0.0017], ["Si", 0.669, 0.8338, 0.0009], ["Si", 0.5072, 0.003, 0.9959], ["Si", 0.6619, 0.3295, 0.9976], ["Si", 0.8332, 0.6669, 0.0011], ["Si", 0.8359, 0.1664, 0.999], ["C", 0.1668, 0.6674, 0.0149], ["C", 0.3356, 0.0024, 0.0104], ["C", 0.1629, 0.1645, 0.0127], ["C", 0.3319, 0.501, 0.0139], ["C", 0.5011, 0.8337, 0.0117], ["C", 0.4991, 0.3325, 0.0131], ["C", 0.665, 0.6645, 0.0132], ["C", 0.8326, 0.9985, 0.0141], ["C", 0.6682, 0.1685, 0.012], ["C", 0.832, 0.4981, 0.0109], ["C", 0.0014, 0.8323, 0.0134], ["C", 0.0011, 0.3357, 0.0127], ["Si", 0.1666, 0.6667, 0.0534], ["Si", 0.3345, 0.0009, 0.0515], ["Si", 0.1657, 0.1659, 0.0527], ["Si", 0.3329, 0.5005, 0.0531], ["Si", 0.5006, 0.8342, 0.052], ["Si", 0.5001, 0.3326, 0.0526], ["Si", 0.6662, 0.6663, 0.0529], ["Si", 0.833, 0.9999, 0.0529], ["Si", 0.6666, 0.167, 0.0516], ["Si", 0.8327, 0.4989, 0.052], ["Si", 0.0005, 0.8331, 0.0529], ["Si", 0.0001, 0.3339, 0.0524], ["C", 0.1667, 0.5, 0.0655], ["C", 0.3333, 0.8333, 0.0655], ["C", 0.1667, 1.0, 0.0655], ["C", 0.3333, 0.3333, 0.0655], ["C", 0.5, 0.6667, 0.0655], ["C", 0.5, 0.1667, 0.0655], ["C", 0.6667, 0.5, 0.0655], ["C", 0.8333, 0.8333, 0.0655], ["C", 0.6667, 1.0, 0.0655], ["C", 0.8333, 0.3333, 0.0655], ["C", 0.0, 0.6667, 0.0655], ["C", 0.0, 0.1667, 0.0655], ["Si", 0.1667, 0.5, 0.1051], ["Si", 0.3333, 0.8333, 0.1051], ["Si", 0.1667, 1.0, 0.1051], ["Si", 0.3333, 0.3333, 0.1051], ["Si", 0.5, 0.6667, 0.1051], ["Si", 0.5, 0.1667, 0.1051], ["Si", 0.6667, 0.5, 0.1051], ["Si", 0.8333, 0.8333, 0.1051], ["Si", 0.6667, 1.0, 0.1051], ["Si", 0.8333, 0.3333, 0.1051], ["Si", 0.0, 0.6667, 0.1051], ["Si", 0.0, 0.1667, 0.1051], ["C", 0.1667, 0.6667, 0.1182], ["C", 0.3333, 0.0, 0.1182], ["C", 0.1667, 0.1667, 0.1182], ["C", 0.3333, 0.5, 0.1182], ["C", 0.5, 0.8333, 0.1182], ["C", 0.5, 0.3333, 0.1182], ["C", 0.6667, 0.6667, 0.1182], ["C", 0.8333, 0.0, 0.1182], ["C", 0.6667, 0.1667, 0.1182], ["C", 0.8333, 0.5, 0.1182], ["C", 0.0, 0.8333, 0.1182], ["C", 0.0, 0.3333, 0.1182], ["Si", 0.1667, 0.6667, 0.1576], ["Si", 0.3333, 0.0, 0.1576], ["Si", 0.1667, 0.1667, 0.1576], ["Si", 0.3333, 0.5, 0.1576], ["Si", 0.5, 0.8333, 0.1576], ["Si", 0.5, 0.3333, 0.1576], ["Si", 0.6667, 0.6667, 0.1576], ["Si", 0.8333, 0.0, 0.1576], ["Si", 0.6667, 0.1667, 0.1576], ["Si", 0.8333, 0.5, 0.1576], ["Si", 0.0, 0.8333, 0.1576], ["Si", 0.0, 0.3333, 0.1576], ["C", 1.0, 0.5, 0.1706], ["C", 0.1667, 0.8333, 0.1706], ["C", 0.0, 0.0, 0.1706], ["C", 0.1667, 0.3333, 0.1706], ["C", 0.3333, 0.6667, 0.1706], ["C", 0.3333, 0.1667, 0.1706], ["C", 0.5, 0.5, 0.1706], ["C", 0.6667, 0.8333, 0.1706], ["C", 0.5, 1.0, 0.1706], ["C", 0.6667, 0.3333, 0.1706], ["C", 0.8333, 0.6667, 0.1706], ["C", 0.8333, 0.1667, 0.1706], ["Si", 1.0, 0.5, 0.2101], ["Si", 0.1667, 0.8333, 0.2101], ["Si", 0.0, 0.0, 0.2101], ["Si", 0.1667, 0.3333, 0.2101], ["Si", 0.3333, 0.6667, 0.2101], ["Si", 0.3333, 0.1667, 0.2101], ["Si", 0.5, 0.5, 0.2101], ["Si", 0.6667, 0.8333, 0.2101], ["Si", 0.5, 1.0, 0.2101], ["Si", 0.6667, 0.3333, 0.2101], ["Si", 0.8333, 0.6667, 0.2101], ["Si", 0.8333, 0.1667, 0.2101], ["C", 0.1667, 0.6667, 0.2233], ["C", 0.3333, 0.0, 0.2233], ["C", 0.1667, 0.1667, 0.2233], ["C", 0.3333, 0.5, 0.2233], ["C", 0.5, 0.8333, 0.2233], ["C", 0.5, 0.3333, 0.2233], ["C", 0.6667, 0.6667, 0.2233], ["C", 0.8333, 0.0, 0.2233], ["C", 0.6667, 0.1667, 0.2233], ["C", 0.8333, 0.5, 0.2233], ["C", 0.0, 0.8333, 0.2233], ["C", 0.0, 0.3333, 0.2233], ["H", 0.1667, 0.6667, 0.2456], ["H", 0.3333, 0.0, 0.2456], ["H", 0.1667, 0.1667, 0.2456], ["H", 0.3333, 0.5, 0.2456], ["H", 0.5, 0.8333, 0.2456], ["H", 0.5, 0.3333, 0.2456], ["H", 0.6667, 0.6667, 0.2456], ["H", 0.8333, 0.0, 0.2456], ["H", 0.6667, 0.1667, 0.2456], ["H", 0.8333, 0.5, 0.2456], ["H", 0.0, 0.8333, 0.2456], ["H", 0.0, 0.3333, 0.2456], ["O", 0.3229, 0.3886, 0.7179], ["P", 0.1325, 0.8164, 0.6391], ["P", 0.7323, 0.0656, 0.8739], ["P", 0.8896, 0.2974, 0.8386], ["P", 0.9007, 0.8707, 0.6251], ["O", 0.4986, 0.034, 0.6032], ["O", 0.8736, 0.221, 0.8691], ["O", 0.1774, 0.673, 0.9221], ["O", 0.2133, 0.4015, 0.7661], ["O", 0.2458, 0.5425, 0.675], ["O", 0.1873, 0.3487, 0.6059], ["P", 0.8488, 0.3771, 0.7134], ["O", 0.6879, 0.4873, 0.9218], ["O", 0.5006, 0.0012, 0.7044], ["P", 0.8793, 0.9083, 0.7131], ["Mg", 0.0379, 0.3544, 0.7858], ["Mg", 0.509, 0.4301, 0.9016], ["O", 0.5007, 0.1697, 0.6472], ["O", 0.7286, 0.5309, 0.7676], ["P", 0.7642, 0.4081, 0.7702], ["O", 0.9793, 0.3594, 0.7191], ["O", 0.6973, 0.8298, 0.9661], ["O", 0.3931, 0.3898, 0.6488], ["O", 0.5068, 0.2362, 0.9138], ["O", 0.5089, 0.882, 0.6442], ["Mg", 0.2193, 0.4049, 0.6452], ["O", 0.0391, 0.8955, 0.6407], ["O", 0.4673, 0.4789, 0.9672], ["O", 0.4887, 0.2414, 0.847], ["O", 0.8095, 0.3632, 0.6413], ["O", 0.2539, 0.2426, 0.8512], ["P", 0.4202, 0.3396, 0.843], ["O", 0.5187, 0.6533, 0.6418], ["P", 0.3567, 0.2555, 0.7179], ["O", 0.2675, 0.9433, 0.73], ["O", 0.7542, 0.0427, 0.7478], ["O", 0.6361, 0.3262, 0.9636], ["O", 0.7392, 0.0236, 0.9042], ["O", 0.1809, 0.8383, 0.607], ["O", 0.2441, 0.0104, 0.8655], ["Mg", 0.8768, 0.0206, 0.8197], ["O", 0.8294, 0.8198, 0.9234], ["P", 0.4944, 0.1653, 0.6171], ["Mg", 0.6358, 0.23, 0.825], ["Mg", 0.8703, 0.9415, 0.8918], ["O", 0.9638, 0.9989, 0.7409], ["O", 0.0413, 0.3618, 0.8277], ["O", 0.5265, 0.0061, 0.9631], ["O", 0.6321, 0.2915, 0.7866], ["P", 0.9136, 0.3315, 0.6271], ["O", 0.8326, 0.6909, 0.9666], ["O", 0.9711, 0.9633, 0.9662], ["O", 0.9749, 0.0005, 0.6039], ["P", 0.8619, 0.0193, 0.7636], ["O", 0.2828, 0.5784, 0.7285], ["O", 0.6367, 0.8342, 0.6033], ["O", 0.625, 0.3021, 0.6034], ["Mg", 0.6897, 0.6895, 0.7605], ["O", 0.4327, 0.3862, 0.8131], ["O", 0.7619, 0.9579, 0.8574], ["O", 0.8431, 0.0086, 0.6963], ["O", 0.2511, 0.9062, 0.6587], ["P", 0.5108, 0.7761, 0.6257], ["O", 0.0672, 0.0749, 0.8859], ["Mg", 0.5547, 0.1786, 0.6857], ["P", 0.3312, 0.6483, 0.6977], ["O", 0.3039, 0.6645, 0.9668], ["O", 0.4441, 0.85, 0.7453], ["O", 0.8389, 0.1979, 0.606], ["O", 0.9681, 0.8562, 0.6985], ["O", 0.7921, 0.8811, 0.7824], ["O", 0.4992, 0.3051, 0.703], ["O", 0.3557, 0.1623, 0.6046], ["P", 0.1466, 0.0735, 0.8597], ["O", 0.4863, 0.4626, 0.8638], ["O", 0.2296, 0.1457, 0.7006], ["O", 0.8765, 0.5191, 0.7012], ["O", 0.0318, 0.6603, 0.6448], ["O", 0.3263, 0.206, 0.9652], ["O", 0.7852, 0.1612, 0.8206], ["P", 0.53, 0.511, 0.6376], ["O", 0.0322, 0.5307, 0.9659], ["O", 0.4784, 0.5467, 0.7569], ["O", 0.1654, 0.8018, 0.9662], ["O", 0.7586, 0.2509, 0.6927], ["Mg", 0.9234, 0.2109, 0.6885], ["O", 0.8479, 0.7279, 0.6064], ["P", 0.8336, 0.8266, 0.954], ["O", 0.4922, 0.7243, 0.6962], ["Mg", 0.8415, 0.5366, 0.6624], ["O", 0.8176, 0.3874, 0.8411], ["O", 0.191, 0.3414, 0.9666], ["O", 0.0088, 0.4654, 0.6068], ["Mg", 0.4887, 0.3662, 0.7764], ["O", 0.9622, 0.1414, 0.783], ["Mg", 0.6218, 0.9063, 0.7182], ["P", 0.3256, 0.4782, 0.7444], ["O", 0.7569, 0.2831, 0.9233], ["O", 0.5288, 0.5025, 0.6044], ["O", 0.3682, 0.6882, 0.6064], ["Mg", 0.7028, 0.0955, 0.9399], ["O", 0.5957, 0.0696, 0.8665], ["O", 0.0412, 0.0085, 0.8355], ["O", 0.6697, 0.5345, 0.6486], ["O", 0.2764, 0.7595, 0.7019], ["Mg", 0.1744, 0.9465, 0.6954], ["P", 0.3749, 0.8964, 0.7237], ["P", 0.6542, 0.3359, 0.9296], ["O", 0.0007, 0.2992, 0.6485], ["Mg", 0.4397, 0.1063, 0.88], ["O", 0.8527, 0.1592, 0.9666], ["P", 0.3283, 0.3462, 0.9538], ["P", 0.1699, 0.6673, 0.9522], ["O", 0.7978, 0.8733, 0.6444], ["O", 0.744, 0.3395, 0.7396], ["O", 0.3336, 0.3643, 0.9234], ["O", 0.9109, 0.4409, 0.7799], ["O", 0.3655, 0.2307, 0.7487], ["O", 0.7348, 0.7873, 0.7246]]}, "structure_after_r2scan": {"lattice_angstrom": [[9.228, 5.328, 0.0], [-9.228, 5.328, 0.0], [0.0, 0.0, 47.933]], "sites_fractional": [["Si", 0.0002, 0.4906, 0.5741], ["Si", 0.1662, 0.8309, 0.5735], ["Si", 0.003, 0.0059, 0.57], ["Si", 0.173, 0.3371, 0.5731], ["Si", 0.3393, 0.6694, 0.5727], ["Si", 0.3323, 0.1656, 0.5702], ["Si", 0.503, 0.5007, 0.5714], ["Si", 0.6611, 0.8353, 0.5706], ["Si", 0.4989, 0.0043, 0.569], ["Si", 0.66, 0.3305, 0.5711], ["Si", 0.8348, 0.6832, 0.5742], ["Si", 0.8339, 0.1706, 0.5706], ["C", 0.1662, 0.6631, 0.5614], ["C", 0.3285, 0.9966, 0.5578], ["C", 0.1688, 0.1694, 0.5583], ["C", 0.3382, 0.5045, 0.559], ["C", 0.4978, 0.8367, 0.5578], ["C", 0.4982, 0.3339, 0.5575], ["C", 0.6674, 0.6706, 0.5588], ["C", 0.8316, 0.0009, 0.559], ["C", 0.6678, 0.1695, 0.5573], ["C", 0.8334, 0.5049, 0.5636], ["C", 0.0032, 0.8363, 0.5592], ["C", 0.0021, 0.3325, 0.558], ["Si", 0.1666, 0.6654, 0.5203], ["Si", 0.3314, 0.9986, 0.5188], ["Si", 0.1673, 0.1675, 0.5191], ["Si", 0.3341, 0.5008, 0.5196], ["Si", 0.4991, 0.8334, 0.5187], ["Si", 0.4992, 0.3333, 0.5187], ["Si", 0.6671, 0.6673, 0.5193], ["Si", 0.8328, 0.0002, 0.5192], ["Si", 0.667, 0.1673, 0.5186], ["Si", 0.8335, 0.5013, 0.5206], ["Si", 0.0007, 0.8334, 0.5195], ["Si", 0.0008, 0.3333, 0.5193], ["C", 0.1667, 0.5, 0.5062], ["C", 0.3333, 0.8333, 0.5062], ["C", 0.1667, 1.0, 0.5062], ["C", 0.3333, 0.3333, 0.5062], ["C", 0.5, 0.6667, 0.5062], ["C", 0.5, 0.1667, 0.5062], ["C", 0.6667, 0.5, 0.5062], ["C", 0.8333, 0.8333, 0.5062], ["C", 0.6667, 1.0, 0.5062], ["C", 0.8333, 0.3333, 0.5062], ["C", 0.0, 0.6667, 0.5062], ["C", 0.0, 0.1667, 0.5062], ["Si", 0.1667, 0.5, 0.4667], ["Si", 0.3333, 0.8333, 0.4667], ["Si", 0.1667, 1.0, 0.4667], ["Si", 0.3333, 0.3333, 0.4667], ["Si", 0.5, 0.6667, 0.4667], ["Si", 0.5, 0.1667, 0.4667], ["Si", 0.6667, 0.5, 0.4667], ["Si", 0.8333, 0.8333, 0.4667], ["Si", 0.6667, 1.0, 0.4667], ["Si", 0.8333, 0.3333, 0.4667], ["Si", 0.0, 0.6667, 0.4667], ["Si", 0.0, 0.1667, 0.4667], ["C", 0.1667, 0.6667, 0.4535], ["C", 0.3333, 0.0, 0.4535], ["C", 0.1667, 0.1667, 0.4535], ["C", 0.3333, 0.5, 0.4535], ["C", 0.5, 0.8333, 0.4535], ["C", 0.5, 0.3333, 0.4535], ["C", 0.6667, 0.6667, 0.4535], ["C", 0.8333, 0.0, 0.4535], ["C", 0.6667, 0.1667, 0.4535], ["C", 0.8333, 0.5, 0.4535], ["C", 0.0, 0.8333, 0.4535], ["C", 0.0, 0.3333, 0.4535], ["Si", 0.1667, 0.6667, 0.4141], ["Si", 0.3333, 0.0, 0.4141], ["Si", 0.1667, 0.1667, 0.4141], ["Si", 0.3333, 0.5, 0.4141], ["Si", 0.5, 0.8333, 0.4141], ["Si", 0.5, 0.3333, 0.4141], ["Si", 0.6667, 0.6667, 0.4141], ["Si", 0.8333, 0.0, 0.4141], ["Si", 0.6667, 0.1667, 0.4141], ["Si", 0.8333, 0.5, 0.4141], ["Si", 0.0, 0.8333, 0.4141], ["Si", 0.0, 0.3333, 0.4141], ["C", 1.0, 0.5, 0.4011], ["C", 0.1667, 0.8333, 0.4011], ["C", 0.0, 0.0, 0.4011], ["C", 0.1667, 0.3333, 0.4011], ["C", 0.3333, 0.6667, 0.4011], ["C", 0.3333, 0.1667, 0.4011], ["C", 0.5, 0.5, 0.4011], ["C", 0.6667, 0.8333, 0.4011], ["C", 0.5, 1.0, 0.4011], ["C", 0.6667, 0.3333, 0.4011], ["C", 0.8333, 0.6667, 0.4011], ["C", 0.8333, 0.1667, 0.4011], ["Si", 1.0, 0.5, 0.3616], ["Si", 0.1667, 0.8333, 0.3616], ["Si", 0.0, 0.0, 0.3616], ["Si", 0.1667, 0.3333, 0.3616], ["Si", 0.3333, 0.6667, 0.3616], ["Si", 0.3333, 0.1667, 0.3616], ["Si", 0.5, 0.5, 0.3616], ["Si", 0.6667, 0.8333, 0.3616], ["Si", 0.5, 1.0, 0.3616], ["Si", 0.6667, 0.3333, 0.3616], ["Si", 0.8333, 0.6667, 0.3616], ["Si", 0.8333, 0.1667, 0.3616], ["C", 0.1667, 0.6667, 0.3484], ["C", 0.3333, 0.0, 0.3484], ["C", 0.1667, 0.1667, 0.3484], ["C", 0.3333, 0.5, 0.3484], ["C", 0.5, 0.8333, 0.3484], ["C", 0.5, 0.3333, 0.3484], ["C", 0.6667, 0.6667, 0.3484], ["C", 0.8333, 0.0, 0.3484], ["C", 0.6667, 0.1667, 0.3484], ["C", 0.8333, 0.5, 0.3484], ["C", 0.0, 0.8333, 0.3484], ["C", 0.0, 0.3333, 0.3484], ["H", 0.1667, 0.6667, 0.3261], ["H", 0.3333, 0.0, 0.3261], ["H", 0.1667, 0.1667, 0.3261], ["H", 0.3333, 0.5, 0.3261], ["H", 0.5, 0.8333, 0.3261], ["H", 0.5, 0.3333, 0.3261], ["H", 0.6667, 0.6667, 0.3261], ["H", 0.8333, 0.0, 0.3261], ["H", 0.6667, 0.1667, 0.3261], ["H", 0.8333, 0.5, 0.3261], ["H", 0.0, 0.8333, 0.3261], ["H", 0.0, 0.3333, 0.3261], ["Si", 0.0039, 0.5022, 0.0002], ["Si", 0.1676, 0.8295, 0.0006], ["Si", 0.9956, 0.9948, 0.0012], ["Si", 0.1656, 0.333, 0.0012], ["Si", 0.3302, 0.6663, 0.001], ["Si", 0.3319, 0.1689, 0.9998], ["Si", 0.496, 0.4967, 0.0016], ["Si", 0.6701, 0.8326, 0.0004], ["Si", 0.5079, 0.0013, 0.9962], ["Si", 0.6616, 0.3277, 0.9975], ["Si", 0.8334, 0.6654, 0.0013], ["Si", 0.8363, 0.1655, 0.9992], ["C", 0.1667, 0.6665, 0.015], ["C", 0.3356, 0.0013, 0.0104], ["C", 0.1631, 0.1634, 0.0129], ["C", 0.3319, 0.5003, 0.0139], ["C", 0.5014, 0.8317, 0.0117], ["C", 0.4995, 0.3317, 0.0132], ["C", 0.6648, 0.6633, 0.0132], ["C", 0.8326, 0.9974, 0.0141], ["C", 0.6683, 0.1675, 0.0122], ["C", 0.8315, 0.4965, 0.0111], ["C", 0.0016, 0.8313, 0.0137], ["C", 0.0015, 0.335, 0.0129], ["Si", 0.1666, 0.6665, 0.0533], ["Si", 0.3344, 0.0008, 0.0514], ["Si", 0.1655, 0.1656, 0.0525], ["Si", 0.3328, 0.5004, 0.0529], ["Si", 0.5008, 0.8336, 0.0518], ["Si", 0.5002, 0.3324, 0.0524], ["Si", 0.6658, 0.6659, 0.0527], ["Si", 0.8328, 0.9995, 0.0528], ["Si", 0.6666, 0.1669, 0.0515], ["Si", 0.8326, 0.4985, 0.0518], ["Si", 0.0006, 0.8329, 0.0528], ["Si", 0.0003, 0.3338, 0.0523], ["C", 0.1667, 0.5, 0.0655], ["C", 0.3333, 0.8333, 0.0655], ["C", 0.1667, 1.0, 0.0655], ["C", 0.3333, 0.3333, 0.0655], ["C", 0.5, 0.6667, 0.0655], ["C", 0.5, 0.1667, 0.0655], ["C", 0.6667, 0.5, 0.0655], ["C", 0.8333, 0.8333, 0.0655], ["C", 0.6667, 1.0, 0.0655], ["C", 0.8333, 0.3333, 0.0655], ["C", 0.0, 0.6667, 0.0655], ["C", 0.0, 0.1667, 0.0655], ["Si", 0.1667, 0.5, 0.1051], ["Si", 0.3333, 0.8333, 0.1051], ["Si", 0.1667, 1.0, 0.1051], ["Si", 0.3333, 0.3333, 0.1051], ["Si", 0.5, 0.6667, 0.1051], ["Si", 0.5, 0.1667, 0.1051], ["Si", 0.6667, 0.5, 0.1051], ["Si", 0.8333, 0.8333, 0.1051], ["Si", 0.6667, 1.0, 0.1051], ["Si", 0.8333, 0.3333, 0.1051], ["Si", 0.0, 0.6667, 0.1051], ["Si", 0.0, 0.1667, 0.1051], ["C", 0.1667, 0.6667, 0.1182], ["C", 0.3333, 0.0, 0.1182], ["C", 0.1667, 0.1667, 0.1182], ["C", 0.3333, 0.5, 0.1182], ["C", 0.5, 0.8333, 0.1182], ["C", 0.5, 0.3333, 0.1182], ["C", 0.6667, 0.6667, 0.1182], ["C", 0.8333, 0.0, 0.1182], ["C", 0.6667, 0.1667, 0.1182], ["C", 0.8333, 0.5, 0.1182], ["C", 0.0, 0.8333, 0.1182], ["C", 0.0, 0.3333, 0.1182], ["Si", 0.1667, 0.6667, 0.1576], ["Si", 0.3333, 0.0, 0.1576], ["Si", 0.1667, 0.1667, 0.1576], ["Si", 0.3333, 0.5, 0.1576], ["Si", 0.5, 0.8333, 0.1576], ["Si", 0.5, 0.3333, 0.1576], ["Si", 0.6667, 0.6667, 0.1576], ["Si", 0.8333, 0.0, 0.1576], ["Si", 0.6667, 0.1667, 0.1576], ["Si", 0.8333, 0.5, 0.1576], ["Si", 0.0, 0.8333, 0.1576], ["Si", 0.0, 0.3333, 0.1576], ["C", 1.0, 0.5, 0.1706], ["C", 0.1667, 0.8333, 0.1706], ["C", 0.0, 0.0, 0.1706], ["C", 0.1667, 0.3333, 0.1706], ["C", 0.3333, 0.6667, 0.1706], ["C", 0.3333, 0.1667, 0.1706], ["C", 0.5, 0.5, 0.1706], ["C", 0.6667, 0.8333, 0.1706], ["C", 0.5, 1.0, 0.1706], ["C", 0.6667, 0.3333, 0.1706], ["C", 0.8333, 0.6667, 0.1706], ["C", 0.8333, 0.1667, 0.1706], ["Si", 1.0, 0.5, 0.2101], ["Si", 0.1667, 0.8333, 0.2101], ["Si", 0.0, 0.0, 0.2101], ["Si", 0.1667, 0.3333, 0.2101], ["Si", 0.3333, 0.6667, 0.2101], ["Si", 0.3333, 0.1667, 0.2101], ["Si", 0.5, 0.5, 0.2101], ["Si", 0.6667, 0.8333, 0.2101], ["Si", 0.5, 1.0, 0.2101], ["Si", 0.6667, 0.3333, 0.2101], ["Si", 0.8333, 0.6667, 0.2101], ["Si", 0.8333, 0.1667, 0.2101], ["C", 0.1667, 0.6667, 0.2233], ["C", 0.3333, 0.0, 0.2233], ["C", 0.1667, 0.1667, 0.2233], ["C", 0.3333, 0.5, 0.2233], ["C", 0.5, 0.8333, 0.2233], ["C", 0.5, 0.3333, 0.2233], ["C", 0.6667, 0.6667, 0.2233], ["C", 0.8333, 0.0, 0.2233], ["C", 0.6667, 0.1667, 0.2233], ["C", 0.8333, 0.5, 0.2233], ["C", 0.0, 0.8333, 0.2233], ["C", 0.0, 0.3333, 0.2233], ["H", 0.1667, 0.6667, 0.2456], ["H", 0.3333, 0.0, 0.2456], ["H", 0.1667, 0.1667, 0.2456], ["H", 0.3333, 0.5, 0.2456], ["H", 0.5, 0.8333, 0.2456], ["H", 0.5, 0.3333, 0.2456], ["H", 0.6667, 0.6667, 0.2456], ["H", 0.8333, 0.0, 0.2456], ["H", 0.6667, 0.1667, 0.2456], ["H", 0.8333, 0.5, 0.2456], ["H", 0.0, 0.8333, 0.2456], ["H", 0.0, 0.3333, 0.2456], ["O", 0.2919, 0.2923, 0.7157], ["P", 0.1104, 0.787, 0.64], ["P", 0.7184, 0.0136, 0.8764], ["P", 0.8728, 0.2231, 0.8365], ["P", 0.9184, 0.8927, 0.626], ["O", 0.4934, 0.0243, 0.6031], ["O", 0.8613, 0.1635, 0.8684], ["O", 0.1738, 0.6706, 0.9222], ["O", 0.1852, 0.3063, 0.7633], ["O", 0.231, 0.5001, 0.6749], ["O", 0.1918, 0.3431, 0.6054], ["P", 0.8161, 0.2625, 0.7069], ["O", 0.6707, 0.4657, 0.92], ["O", 0.4589, 0.9315, 0.7135], ["P", 0.8381, 0.8023, 0.7155], ["Mg", 0.0141, 0.2484, 0.7849], ["Mg", 0.4887, 0.3895, 0.8989], ["O", 0.4822, 0.1451, 0.6474], ["O", 0.7042, 0.418, 0.763], ["P", 0.7397, 0.294, 0.7652], ["O", 0.9416, 0.235, 0.709], ["O", 0.7023, 0.8284, 0.9656], ["O", 0.3944, 0.3828, 0.6483], ["O", 0.5003, 0.2088, 0.9147], ["O", 0.5118, 0.8776, 0.6461], ["Mg", 0.2048, 0.3669, 0.6457], ["O", 0.0388, 0.8888, 0.6434], ["O", 0.4664, 0.4766, 0.9672], ["O", 0.475, 0.1679, 0.8448], ["O", 0.8008, 0.3384, 0.6416], ["O", 0.2328, 0.1538, 0.8412], ["P", 0.4045, 0.2615, 0.8385], ["O", 0.526, 0.6529, 0.6423], ["P", 0.3324, 0.1633, 0.7165], ["O", 0.2188, 0.8417, 0.7404], ["O", 0.7334, 0.9442, 0.7546], ["O", 0.6355, 0.3214, 0.9636], ["O", 0.7372, 0.9975, 0.9074], ["O", 0.1669, 0.8235, 0.6081], ["O", 0.237, 0.9632, 0.8718], ["Mg", 0.8504, 0.9322, 0.8243], ["O", 0.8447, 0.8173, 0.9234], ["P", 0.4863, 0.1536, 0.6173], ["Mg", 0.614, 0.1398, 0.8226], ["Mg", 0.8995, 0.9297, 0.8899], ["O", 0.9326, 0.8904, 0.7427], ["O", 0.0244, 0.284, 0.8259], ["O", 0.5298, 0.0025, 0.9636], ["O", 0.6081, 0.1807, 0.7824], ["P", 0.9057, 0.3109, 0.6269], ["O", 0.8342, 0.6882, 0.967], ["O", 0.9741, 0.9614, 0.9666], ["O", 0.0075, 0.0144, 0.6042], ["P", 0.8417, 0.9117, 0.7677], ["O", 0.27, 0.4957, 0.7278], ["O", 0.6379, 0.8352, 0.6045], ["O", 0.6177, 0.2924, 0.6045], ["Mg", 0.6647, 0.581, 0.7628], ["O", 0.4348, 0.3162, 0.8092], ["O", 0.7402, 0.8957, 0.8623], ["O", 0.7956, 0.9014, 0.7003], ["O", 0.2259, 0.8426, 0.6613], ["P", 0.5104, 0.7724, 0.6268], ["O", 0.1014, 0.0842, 0.889], ["Mg", 0.5044, 0.0718, 0.6836], ["P", 0.3117, 0.5886, 0.6997], ["O", 0.3023, 0.6633, 0.9668], ["O", 0.414, 0.7654, 0.7518], ["O", 0.8279, 0.1829, 0.6047], ["O", 0.9281, 0.7543, 0.6991], ["O", 0.7712, 0.7715, 0.7857], ["O", 0.4766, 0.2196, 0.7021], ["O", 0.3501, 0.1548, 0.6046], ["P", 0.144, 0.0272, 0.8638], ["O", 0.4483, 0.3767, 0.8606], ["O", 0.2099, 0.0424, 0.7003], ["O", 0.8488, 0.4128, 0.6989], ["O", 0.9896, 0.6355, 0.6424], ["O", 0.3262, 0.2037, 0.9655], ["O", 0.7699, 0.0773, 0.8207], ["P", 0.5313, 0.5067, 0.638], ["O", 0.0313, 0.5294, 0.9661], ["O", 0.453, 0.4459, 0.7551], ["O", 0.1644, 0.8003, 0.9664], ["O", 0.7122, 0.1411, 0.6862], ["Mg", 0.8594, 0.0763, 0.6777], ["O", 0.8419, 0.7483, 0.6075], ["P", 0.8391, 0.8247, 0.9537], ["O", 0.4723, 0.6771, 0.6978], ["Mg", 0.8204, 0.4977, 0.6658], ["O", 0.7966, 0.3092, 0.8364], ["O", 0.1918, 0.3394, 0.9667], ["O", 0.0032, 0.4498, 0.6075], ["Mg", 0.475, 0.2682, 0.773], ["O", 0.9492, 0.0315, 0.7869], ["Mg", 0.5933, 0.8346, 0.7249], ["P", 0.3017, 0.3833, 0.7424], ["O", 0.7566, 0.2747, 0.9236], ["O", 0.5335, 0.5028, 0.6047], ["O", 0.3699, 0.688, 0.6072], ["Mg", 0.7066, 0.0876, 0.9401], ["O", 0.5825, 0.016, 0.8683], ["O", 0.9992, 0.9232, 0.8491], ["O", 0.6701, 0.5295, 0.6493], ["O", 0.2441, 0.6858, 0.7081], ["Mg", 0.1375, 0.8383, 0.703], ["P", 0.3392, 0.816, 0.7324], ["P", 0.6477, 0.3201, 0.9293], ["O", 0.9889, 0.2641, 0.6458], ["Mg", 0.4389, 0.0653, 0.8822], ["O", 0.8556, 0.1599, 0.967], ["P", 0.3285, 0.3432, 0.9538], ["P", 0.1681, 0.6658, 0.9522], ["O", 0.8343, 0.934, 0.6443], ["O", 0.7207, 0.2227, 0.7351], ["O", 0.3323, 0.3575, 0.9234], ["O", 0.8859, 0.3286, 0.7755], ["O", 0.3377, 0.1372, 0.7474], ["O", 0.6994, 0.6794, 0.7276]]}, "definitions": "The barrier for holes is the channel's valence edge less the insulator's, and that for electrons is the insulator's conduction edge less the channel's. By our own rule, the glass's valence edge passes over one filled level for every 20 anions, which in oxides usually puts it 0.2 to 0.7 eV under the highest, and with nitrogen can put it further. Its conduction edge passes over up to as many empty levels that are spread over fewer than ten atoms.", "run_times": ["r²SCAN and HSE06 on the channel's crystal (8 atoms): 8 s on 16 vCPUs (Intel Xeon).", "melt, quench and vibrations of the glass with PET-MAD, 6 runs (116 atoms): 1,755 to 2,218 s each on 4 vCPUs (AMD EPYC).", "r²SCAN relaxation of the glass in the DFT code, 6 runs (116 atoms): 198 to 965 s each on 16 vCPUs (AMD EPYC, Intel Xeon).", "levels of the glass in the DFT code, once with HSE06 and twice with dielectric-dependent PBE0, 6 runs (116 atoms): 274 to 875 s each on 16 vCPUs (AMD EPYC, Intel Xeon).", "melt and quench of the insulator on the channel with PET-MAD, 10 runs (287 atoms): 833 to 3,033 s each on 16 vCPUs (AMD EPYC, Intel Xeon).", "r²SCAN relaxation of the stack in the DFT code, 10 runs (383 atoms): 229 to 535 s each on 16 vCPUs (AMD EPYC, Intel Xeon)."]}